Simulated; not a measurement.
{"formula": "La4MgSn12", "space_group": "Im-3m", "property": "Bader charges", "method": {"name": "r²SCAN, with Bader's analysis of the density", "program": "our DFT code", "known_error": "In our tests on over 100 crystals, our DFT code's and VASP's mean charges of an element differed by 0.01 e in the median, and by about 0.3 e at most, in perchlorates, where our DFT code's match a calculation with all the electrons."}, "notes": ["Sites are numbered by element in the order of the structure's list, and are given only where an element's atoms differ by 0.05 e or more.", "A Bader charge is not an oxidation state: in a salt it's usually smaller, and in an alloy it also counts how the atoms share the space.", "Our own script averages the atoms' charges, and gives any maximum of the density on a bond between two like atoms of a non-metal or metalloid to those atoms.", "Electrons between the atoms, as in an electride, count as an atom's unless the density has a maximum there.", "The values leave out spin–orbit coupling.", "The remaining notes are on the crystal's structure and ground state.", "r²SCAN puts grey tin, the reference for Sn, about 0.1 eV per atom too far below white tin, the metal (against the real difference in Mehl et al., arXiv:2010.07168). So a metal's formation energy can be about 0.1 eV too high for each Sn atom, as our fit to measured intermetallics also finds, with a wide scatter. That changes its energy above the hull only where elemental Sn is a competing phase."], "structure": {"cell": {"a": 9.782}, "sites": [["La", "8c", 0.25, 0.25, 0.25], ["Mg", "2a", 0, 0, 0], ["Sn", "12d", 0.25, 0, 0.5], ["Sn", "12e", 0.292, 0, 0]], "relaxed_in": "r²SCAN", "starting_structure": "a calculated one from the Alexandria database"}, "values": {"mean_charges_e": {"La": 1.4, "Mg": 1.53, "Sn": -0.59}, "charges_of_unlike_sites_e": {"Sn1": -0.42, "Sn2": -0.76}, "mean_basin_volumes_Å3": {"La": 24.2, "Mg": 6.6, "Sn": 30.4}}, "ground_state": {"method": "r²SCAN", "program": "our DFT code", "energy_above_hull_meV_per_atom": 52, "magnetic_order": "none"}, "run_times": {"this_property": ["Our DFT code, r²SCAN single point with Bader charges (17 atoms, 6×6×6 k-mesh): 60 s on 4 vCPUs (Intel Xeon)."]}}